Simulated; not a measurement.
{"formula": "RbNaNpCl6", "space_group": "P-31c", "property": "magnetic ground state among collinear orders", "method": {"name": "r²SCAN+rVV10", "program": "dft", "known_error": "On compounds of Ce, Yb and the actinides in our tests, it told rightly whether a magnet has a net moment or is an antiferromagnet in 29 of 41, and gave moments to 30 of 43 that have no magnetic order."}, "notes": ["The moments are spins alone, and a site's is that within a sphere whose radius is about 0.4 of its atom's shortest bond.", "The values with spin–orbit coupling rest on a further run, with no atom moved and the spins started along c. All the others leave it out. A small change in an actinide's spin doesn't show that the coupling matters little.", "A partly filled 5f shell has several states in r²SCAN, and a calculation can end in one that is up to 0.1 eV per atom above the lowest, with another gap and another ranking of the magnetic orders.", "The moments on neptunium are the spins alone, without the orbital moment, which opposes the spin and is usually as large or larger. The real moments on neptunium, and their order, may be quite different, or they may vanish.", "r²SCAN puts the filled 5f levels of neptunium too high and the empty ones too low, so the real gap may be much wider than r²SCAN's, as it was by 1.5 to 2 eV in our tests of three dioxides.", "With spin–orbit coupling a gap in r²SCAN+rVV10 is usually too narrow, so it needn't be nearer the real one than the gap without."], "caution": "Some of these results are doubtful; see the notes after them.", "structure": {"cell": {"a": 7.054, "c": 13.62}, "sites": [["Rb", "2b", 0, 0, 0], ["Na", "2c", "1/3", "2/3", 0.25], ["Np", "2d", "2/3", "1/3", 0.25], ["Cl", "12i", 0.0173, 0.3792, 0.6394]], "relaxed_in": "r²SCAN+rVV10", "starting_structure": "a calculated one from the Alexandria database"}, "values": {"magnetic_order": "ferromagnetic", "kind_of_order_is_decided_in_this_method": false, "net_moment_μB_per_formula_unit": 3.0, "magnetisation_T": 0.12, "site_moments_μB": {"Np": 2.86}, "with_spin_orbit": {"sizes_of_spin_moments_μB": {"Np": 2.72}, "net_spin_moment_μB_per_formula_unit": 2.87}, "without_it_on_the_same_k_points": {"sizes_of_spin_moments_μB": {"Np": 2.86}, "net_spin_moment_μB_per_formula_unit": 3.0}}, "ground_state": {"method": "r²SCAN+rVV10", "program": "dft", "energy_above_hull_meV_per_atom": 21}, "notes_on_the_results": {"notes": ["The magnetic order is undecided, since the lowest states are too close to rank with confidence. One of them has opposed spins and no net moment, and the values are for another. The spins lie 7.1 Å or more apart and hardly couple, so they would be paramagnetic at all but the lowest temperatures.", "This is the lowest state found from seven collinear starts. With the full k-points, and relaxed only where that promised a gain, the best other state, in which the share of Np–Np pairs that are opposed is none at 7.05 Å and all at 7.93 Å, lies within 0.1 meV per Np of it."]}}